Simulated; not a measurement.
{"formula": "BeCdSi2P4", "space_group": "I-4", "property": "point defect", "of": {"defect": "In on Cd's site"}, "method": {"name": "HSE06 supercell at one k-point, with the atoms held where r²SCAN left them after a search in PBEsol, and corrected for its size", "program": "VASP 6.6.1, with our DFT code for the band gap and the permittivities, and pydefect 0.10.1 for the correction"}, "notes": ["Charges from +1 to −1 were calculated, in a supercell of 48 atoms whose images lie 10.0 Å apart. There, at one mean-value k-point, away from Γ, VASP relaxed ten defect structures with PBEsol, and then, with r²SCAN, the best at each charge that the defect held. A relaxation stops, often at its first step in the second functional, once it is predicted to gain under 4 meV more in the first or 8 meV in the second, and that gain is counted. One that runs out of steps may have up to 50 meV left. The size correction (after Kumagai and Oba) uses a static permittivity of 11.1 to 11.3 by axis.", "Only the nearest neighbours are listed, so longer bonds may be left out.", "A shallow level's depth isn't the hybrid's own, since the model takes its mass and permittivity from the study in r²SCAN.", "The remaining notes are on the crystal's structure and ground state.", "The gap in r²SCAN is typically 20 to 30% too narrow, by our tests."], "caution": "Some of these results are doubtful; see the notes after them.", "values": {"host_band_gap_eV": 2.06, "stable_charges": [1, 0], "transition_levels": [{"charges": "+1/0", "above_valence_band_eV": 2.02, "below_conduction_band_eV": 0.04, "kind": "shallow donor"}]}, "structure": {"cell": {"a": 5.376, "c": 10.466}, "sites": [["Be", "2a", 0, 0, 0], ["Cd", "2c", 0, 0.5, 0.25], ["Si", "2b", 0, 0, 0.5], ["Si", "2d", 0, 0.5, 0.75], ["P", "8g", 0.2257, 0.2668, 0.8856]], "relaxed_in": "r²SCAN", "starting_structure": "a calculated one from the Open Quantum Materials Database"}, "ground_state": {"method": "r²SCAN", "program": "our DFT code", "energy_above_hull_meV_per_atom": 48, "magnetic_order": "none"}, "notes_on_the_results": {"notes": ["VASP then ran HSE06 on two of the defect's structures and on the perfect cell, with the atoms held. Those are the states that were stable in r²SCAN or might become so, and the hybrid hasn't tested any other charge. The valence-band top is the perfect cell's highest level, moved by r²SCAN's step from its k-point to the true top, and the gap of 2.1 eV is HSE06's by our DFT code.", "As the Fermi level rises through the gap, the defect's charge goes from +1 to 0. (+1/0) is shallow: no deeper state of its electron was found, and a hydrogen-like model with a calculated band mass of 0.36 free-electron masses binds it by roughly 0.039 eV. No negative state was found to be stable in the gap.", "Counting from the valence-band top, the study from r²SCAN's energies, in the same gap, has (+1/0) shallow, about 0.039 eV from the conduction-band bottom by a hydrogen-like model.", "At a charge of +1, it has 4 P at 2.51 Å, where Cd had 4 P at 2.50 Å.", "In HSE06 some of the charge is in a band at a charge of 0, so that state is left out.", "At a charge of −1 the extra electrons spread widely from each of the search's usual starting structures that settled in PBEsol, whose conduction band lies too low. So four distorted starting structures were relaxed again at a k-point where that band lies 0.12 eV higher. None gave a settled structure with those electrons localised in the gap. A DX centre isn't ruled out.", "These further numbers aren't settled. A state at a charge of 0 isn't counted, since some of the charge is in a band. If it is counted, then by HSE06's own states, at +1 and 0, (+1/0) lies 0.02 eV inside the conduction band. The energy of so spread an electron depends on the cell. At its one k-point, the perfect crystal's lowest empty level lies 0.42 eV above the conduction-band bottom, and the electron gains up to 0.14 eV by exchange with itself."], "on_the_method": {"known_error": "Twenty donors' levels were 0.13 eV from measured ones on average, but the eight deeper than 0.1 eV were 0.3 off and the worst 1.2."}}, "run_times": {"this_property": ["Our DFT code, r²SCAN single point (8 atoms, 75 k-points): 6 s on 4 vCPUs (Intel Xeon Platinum 8488C).", "Our DFT code, HSE06 single point with band energies (8 atoms, 75 k-points, bands at 3 k-points): 46 s on 16 vCPUs (AMD EPYC).", "Our DFT code, r²SCAN single point with band energies (8 atoms, 128 k-points, bands at 4 k-points): 6 s on 4 vCPUs (AMD EPYC).", "Our DFT code, r²SCAN DFPT Γ-point phonons, permittivity and Born charges with their ground state (8 atoms, 5×5×5 k-mesh, further k-points of its own for the field's response): 25 s on 16 vCPUs (AMD EPYC).", "pydefect, finite-size charge corrections, 10 runs: 2 to 3 s each on 4 vCPUs (AMD EPYC), summing to 27 s.", "Its runs, timed or not, include those on the perfect crystal, and the semilocal search for the defect's structures."]}}